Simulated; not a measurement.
{"material": "amorphous Hf₆₀Al₁₅Zr₁₃Y₁₂ oxide", "family": "amorphous high-κ oxides", "design": {"base": "Hf", "second": "Zr", "second_percent": 13, "third": "Y", "third_percent": 12, "fourth": "Al", "fourth_percent": 15, "nitrogen": 0}, "nominal_atomic_percent": {"Al": 5.24, "Hf": 20.94, "O": 65.1, "Y": 4.19, "Zr": 4.54}, "method": "One cell of this glass, which learned potentials quenched from the melt and DFT then relaxed. One cell's values scatter about the glass's. Springs kept the hot anions from pairing. So fast a quench leaves more disorder than a real glass has, and the composition may really crystallise or unmix. VASP then calculated the cells in r²SCAN+rVV10 at one k-point, without spin. A cell counts as relaxed if no force is over 0.15 eV/Å. A learned potential proposes how the ions follow a strain or a field, and directions in which it slides are pinned. That can leave one cell's modulus a fifth too high. The moduli are Voigt's averages, an upper bound. Neighbours are counted within 1.32 times the cation's usual distance to its three nearest anions, and their means are over the cations. The mean bond length averages each kind of bond's median. The formation energy is from the elements' crystals and molecules, whose runs had their own cutoff and k-meshes, with no correction. The electrons' responses are plain r²SCAN's. The spectrum is of independent electrons on a finer mesh, with the empty bands raised by HSE06's shift. Tauc's line is fitted where α is 30,000 to 200,000 per cm, and no gap is given where it ends well below the cells' lowest transitions. The index is at 633 nm, from ε∞ in a finite field, with that spectrum's dispersion.", "check_against_measurements": {"summary": "Against measurements on dense films and bulk glasses of oxides and oxynitrides, this method's mean error, and its root-mean-square error in a change, were: density 1% low and 5% (45 cases); Young's modulus 18% low and 21% (29 cases); index 1% high and 3% (34 cases); dielectric constant κ 3% low and 37% (76 cases); Tauc gap 13% low and 23% (31 cases, and 1 with no value). Over amorphous materials of all sorts, they were 1% high and 2% for 50 bond lengths, and 1% high and 13% for 53 coordination numbers. No formation energy or thermal conductivity was compared.", "properties": {"density": {"bar": "met", "least_change_taken_as_resolved": "12%"}, "Young's modulus": {"bar": "missed, with an error in a change of 21% (23% among films), against a bar of 11% and 64% for predicting no change", "least_change_taken_as_resolved": "26%"}, "refractive index": {"bar": "missed, with an error in a change of 4.1% among films, against a bar of 3.5% and 19% for predicting no change", "least_change_taken_as_resolved": "7%"}, "dielectric constant κ": {"bar": "missed, with an error in a change of 37% (45% among films), against a bar of 15% and 90% for predicting no change", "least_change_taken_as_resolved": "57%"}, "Tauc gap": {"bar": "missed, with an error in a change of 23%, against a bar of 9% and 39% for predicting no change", "least_change_taken_as_resolved": "26%"}, "mean bond length": {"bar": "missed, with an error in a change of 2.7% among films, against a bar of 2% and 22% for predicting no change", "least_change_taken_as_resolved": "4%"}, "mean coordination number": {"bar": "missed, with an error in a change of 13% (15% among films), against a bar of 10% and 69% for predicting no change", "least_change_taken_as_resolved": "17%"}}}, "atoms_in_the_cell": {"Al": 5, "Hf": 21, "O": 65, "Y": 5, "Zr": 4}, "density_g_per_cm3": 7.589, "youngs_modulus_gpa": 139.2, "mean_coordination": 6.114, "mean_bond_length_angstrom": 2.101, "formation_energy_ev_per_atom": -3.685, "static_dielectric_constant": 17.429, "refractive_index": 2.025, "tauc_gap_ev": 5.514, "bulk_modulus_gpa": 108.629, "shear_modulus_gpa": 54.103, "electronic_dielectric_constant": 3.99, "hse06_gap_between_levels_at_gamma_ev": 5.395, "failures": [], "structure_from_the_learned_potential": {"cubic_cell_side_angstrom": 10.803, "positions_angstrom": {"Al": [[7.884, 9.707, 8.852], [2.499, 8.317, 0.538], [3.086, 1.146, 0.393], [4.018, 8.347, 3.227], [6.612, 6.484, 2.052]], "Hf": [[10.482, 4.957, 5.44], [5.435, 9.444, 0.283], [0.485, 9.857, 9.001], [4.56, 2.688, 5.958], [8.594, 0.16, 6.14], [8.889, 8.386, 3.887], [4.696, 5.666, 4.303], [0.185, 10.199, 1.917], [5.201, 0.648, 3.387], [1.251, 7.185, 3.472], [9.304, 7.996, 7.216], [4.158, 3.384, 8.97], [3.579, 9.716, 8.352], [1.677, 6.329, 7.493], [10.611, 1.81, 10.644], [10.15, 4.734, 9.156], [7.393, 2.571, 8.952], [10.226, 2.055, 3.743], [2.561, 2.665, 3.435], [7.485, 6.352, 10.081], [4.287, 6.586, 9.172]], "O": [[9.788, 5.935, 7.287], [1.286, 6.398, 5.502], [2.503, 8.755, 4.132], [2.114, 9.215, 9.914], [3.519, 1.369, 4.65], [4.927, 8.537, 9.348], [3.094, 2.345, 7.418], [5.923, 4.237, 5.389], [0.774, 5.782, 1.965], [7.082, 10.325, 10.228], [8.016, 7.294, 5.69], [7.117, 5.122, 0.848], [9.009, 9.737, 2.335], [9.467, 10.141, 8.115], [3.213, 6.588, 3.271], [5.763, 2.517, 10.127], [8.613, 4.155, 5.533], [7.39, 9.408, 7.166], [6.612, 2.131, 2.457], [5.701, 3.143, 7.651], [3.873, 1.439, 2.027], [6.089, 10.394, 1.918], [4.486, 4.847, 10.344], [1.843, 10.35, 7.361], [3.091, 7.698, 7.843], [8.353, 7.968, 9.071], [8.026, 4.521, 8.823], [8.556, 1.934, 10.466], [9.935, 1.393, 1.874], [1.452, 0.845, 0.939], [10.128, 6.331, 3.942], [1.123, 5.553, 9.28], [4.09, 0.069, 10.17], [8.282, 6.925, 2.471], [0.057, 8.881, 3.678], [0.407, 8.02, 7.944], [8.512, 1.517, 4.537], [6.179, 6.26, 8.56], [4.879, 9.645, 4.18], [6.081, 4.876, 3.023], [0.841, 4.139, 6.939], [10.227, 2.792, 8.688], [0.994, 1.035, 9.145], [7.752, 1.266, 7.545], [5.299, 6.816, 5.838], [1.003, 0.763, 3.529], [10.672, 1.235, 5.966], [3.436, 5.125, 7.971], [3.484, 3.954, 4.773], [9.42, 5.959, 10.654], [3.04, 6.794, 10.784], [2.878, 2.712, 10.373], [0.008, 3.793, 0.284], [9.852, 9.315, 5.755], [7.535, 9.782, 4.672], [4.802, 9.928, 6.859], [0.756, 3.516, 4.173], [1.148, 8.424, 1.587], [6.336, 7.535, 0.539], [9.073, 3.734, 2.959], [6.019, 1.718, 4.948], [5.58, 7.351, 3.239], [3.836, 8.933, 1.531], [10.251, 10.358, 10.747], [3.282, 3.935, 2.114]], "Y": [[7.923, 0.558, 1.271], [1.264, 10.103, 5.231], [5.392, 3.607, 1.216], [7.139, 5.448, 6.739], [2.116, 4.844, 0.463]], "Zr": [[9.619, 5.385, 1.88], [5.993, 8.782, 5.718], [0.98, 2.138, 7.424], [7.288, 3.25, 4.125]]}}, "structure_relaxed_by_dft": {"cubic_cell_side_angstrom": 10.784, "positions_angstrom": {"Al": [[7.881, 9.71, 8.831], [2.493, 8.311, 0.537], [3.078, 1.144, 0.4], [4.006, 8.329, 3.221], [6.596, 6.463, 2.05]], "Hf": [[10.469, 4.945, 5.429], [5.427, 9.429, 0.284], [0.486, 9.838, 8.985], [4.551, 2.683, 5.953], [8.573, 0.159, 6.123], [8.865, 8.369, 3.878], [4.679, 5.647, 4.289], [0.184, 10.177, 1.917], [5.194, 0.635, 3.394], [1.235, 7.168, 3.461], [9.276, 7.977, 7.201], [4.162, 3.381, 8.964], [3.579, 9.714, 8.333], [1.694, 6.323, 7.475], [10.593, 1.813, 10.629], [10.142, 4.727, 9.132], [7.376, 2.567, 8.938], [10.202, 2.052, 3.733], [2.554, 2.651, 3.425], [7.492, 6.348, 10.062], [4.292, 6.587, 9.162]], "O": [[9.752, 5.919, 7.267], [1.279, 6.388, 5.487], [2.491, 8.748, 4.113], [2.121, 9.203, 9.891], [3.506, 1.365, 4.654], [4.924, 8.534, 9.324], [3.106, 2.332, 7.426], [5.903, 4.226, 5.368], [0.76, 5.774, 1.96], [7.072, 10.31, 10.211], [7.971, 7.28, 5.676], [7.154, 5.107, 0.857], [8.996, 9.729, 2.336], [9.459, 10.136, 8.091], [3.199, 6.582, 3.261], [5.751, 2.5, 10.113], [8.605, 4.126, 5.528], [7.387, 9.382, 7.154], [6.585, 2.122, 2.465], [5.712, 3.171, 7.637], [3.863, 1.431, 2.031], [6.085, 10.367, 1.924], [4.498, 4.848, 10.332], [1.831, 10.351, 7.353], [3.097, 7.698, 7.826], [8.348, 7.97, 9.062], [8.021, 4.515, 8.824], [8.541, 1.935, 10.445], [9.923, 1.397, 1.863], [1.448, 0.844, 0.946], [10.094, 6.319, 3.944], [1.135, 5.552, 9.255], [4.087, 0.077, 10.153], [8.26, 6.926, 2.461], [0.049, 8.859, 3.669], [0.411, 8.007, 7.904], [8.488, 1.496, 4.512], [6.181, 6.258, 8.543], [4.866, 9.617, 4.178], [6.069, 4.868, 3.009], [0.843, 4.131, 6.93], [10.218, 2.781, 8.669], [1.004, 1.032, 9.14], [7.729, 1.25, 7.542], [5.261, 6.795, 5.829], [0.997, 0.754, 3.525], [10.637, 1.232, 5.951], [3.443, 5.12, 7.954], [3.472, 3.941, 4.765], [9.428, 5.973, 10.618], [3.045, 6.793, 10.771], [2.876, 2.716, 10.368], [0.004, 3.797, 0.28], [9.817, 9.29, 5.735], [7.507, 9.766, 4.653], [4.806, 9.92, 6.841], [0.754, 3.513, 4.161], [1.138, 8.405, 1.574], [6.296, 7.497, 0.533], [9.049, 3.718, 2.949], [6.01, 1.699, 4.962], [5.57, 7.333, 3.235], [3.826, 8.927, 1.529], [10.233, 10.343, 10.727], [3.28, 3.934, 2.116]], "Y": [[7.908, 0.563, 1.273], [1.252, 10.073, 5.23], [5.383, 3.595, 1.215], [7.119, 5.419, 6.736], [2.116, 4.851, 0.463]], "Zr": [[9.583, 5.371, 1.86], [5.987, 8.748, 5.707], [0.984, 2.118, 7.413], [7.275, 3.23, 4.122]]}}, "run_times": ["melt and quench on the learned potential PET-MAD-S 1.6 (with VASP's single points, to correct its pressure), 6 runs (98 to 103 atoms): 4,875 to 6,745 s each on 4 vCPUs (AMD EPYC).", "r²SCAN+rVV10 relaxation in VASP, 6 runs (98 to 103 atoms): 291 to 931 s each on 16 vCPUs (AMD EPYC).", "r²SCAN response to a field in VASP, 4 runs (98 to 103 atoms): 769 to 2,167 s each on 16 vCPUs (AMD EPYC, Intel Xeon).", "r²SCAN+rVV10 force constants in VASP, 4 runs (98 to 103 atoms): 452 to 632 s each on 16 vCPUs (AMD EPYC).", "r²SCAN+rVV10 elastic constants in VASP, 6 runs (98 to 103 atoms): 741 to 1,212 s each on 16 vCPUs (AMD EPYC, Intel Xeon).", "HSE06 levels in VASP, 4 runs (98 to 103 atoms): 154 to 320 s each on 16 vCPUs (AMD EPYC, Intel Xeon).", "r²SCAN optical spectrum in VASP, 4 runs (98 to 103 atoms): 518 to 823 s each on 16 vCPUs (AMD EPYC, Intel Xeon)."]}